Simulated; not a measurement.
{"formula": "BaCaGeO4", "space_group": "P2_1/m", "property": "elastic stiffness", "method": {"name": "r²SCAN, from the stresses under strains of about 1% with the atoms relaxed, at 0 K", "program": "dft", "known_error": "In our tests of r²SCAN on semiconductors and insulators without moments, the bulk modulus was typically 6% from the measured one (167 crystals), and the shear modulus 4%, mostly too high (57)."}, "notes": ["The constants are the independent ones, in Voigt's notation, with x along a and y in the plane of a and b.", "The first three moduli are a polycrystal's, as Hill's means of Reuss's and Voigt's bounds, and they give the sound speeds and the Debye temperature. The hydrostatic bulk modulus is a single crystal's, in the limit of zero pressure. The minimum conductivity is Cahill's estimate of what vibrations alone would carry in the same solid fully disordered, at high temperature, and isn't the crystal's.", "An elastically stable crystal can still have unstable vibrations.", "The remaining notes are on the crystal's structure and ground state.", "The gap in r²SCAN is typically 20 to 30% too narrow, by our tests."], "caution": "Some of these results are doubtful; see the notes after them.", "values": {"bulk_modulus_GPa": 63.6, "shear_modulus_GPa": 26.4, "young_modulus_GPa": 69.6, "poisson_ratio": 0.32, "elastically_stable": true, "elastic_constants_GPa": {"C11": 128, "C12": 26.4, "C13": 55.6, "C22": 90.0, "C23": 33.9, "C33": 161, "C44": 17.9, "C55": 40.0, "C66": 12.6, "C15": -24.3, "C25": -2.0, "C35": -5.3, "C46": -5.8}, "density_g_per_cm3": 4.63, "hydrostatic_bulk_modulus_GPa": 59.3, "bulk_modulus_bounds_GPa": [59.3, 67.9], "shear_modulus_bounds_GPa": [21.2, 31.7], "universal_anisotropy_index": 2.6, "bulk_over_shear_modulus": 2.41, "young_moduli_along_x_y_z_GPa": [93.9, 80.8, 130], "linear_compressibilities_along_x_y_z_per_TPa": [5.73, 8.56, 2.57], "longitudinal_sound_speed_km_per_s": 4.62, "transverse_sound_speed_km_per_s": 2.39, "mean_sound_speed_km_per_s": 2.67, "debye_temperature_K": 315, "minimum_lattice_thermal_conductivity_W_per_m_K": 0.82}, "structure": {"cell": {"a": 5.714, "b": 5.837, "c": 7.109, "beta": 108.07}, "sites": [["Ba", "2e", 0.2133, 0.25, 0.4312], ["Ca", "2e", 0.3042, 0.25, 0.9625], ["Ge", "2e", 0.7536, 0.25, 0.8271], ["O", "2e", 0.9375, 0.25, 0.6685], ["O", "2e", 0.9496, 0.25, 0.0695], ["O", "4f", 0.456, 0.5179, 0.2171]], "relaxed_in": "r²SCAN", "starting_structure": "a calculated one from the Alexandria database"}, "ground_state": {"method": "r²SCAN", "program": "dft", "energy_above_hull_meV_per_atom": 64, "magnetic_order": "none"}, "notes_on_the_results": {"notes": ["The crystal is so anisotropic that its polycrystal's shear modulus, and what follows from that, is only a rough guide."]}, "run_times": {"this_property": ["r²SCAN relaxation in a fixed cell for the elastic constants, 9 runs (14 atoms, 90 k-points): from 6 s (1 step) to 18 s (5 steps) on 16 vCPUs (AMD EPYC), summing to 2.0 min."]}}